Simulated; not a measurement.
{"formula": "SrCaHfTiO6", "space_group": "F-43m", "property": "orbital make-up of the electronic states", "method": {"name": "r²SCAN, with Löwdin's projections of the states", "program": "our DFT code", "known_error": "In our tests on 61 crystals, our DFT code and VASP agreed within 0.05 eV on a centre and 1 point on a share nine times in ten, but another choice of orbitals often changes a share by 10 to 60% of itself, and typically moves a centre by 0.1 eV, or by 0.3 for an early metal's d and 0.7 for a metal's p."}, "notes": ["Our DFT code projects the states on free atoms' orbitals, made orthogonal by Löwdin's method, and our own script averages over energy, so counts and shares are approximate.", "A shell's centre is the mean energy of the middle 80% of its filled states, over all its element's atoms, and its marks are the means around their 10% and 90% points. Its count includes its share of the bonds, so a formally empty shell has one too.", "What a shell has below the lowest energy that is counted, as in the 2s bands of N, O and F, is left out, so its count can be short.", "Energies are from the valence-band top, and states are counted down to −12 eV. A shell may have gaps between its marks, so its centre is a mean and needn't be a level. Weight in a distant band can pull a mark far out, and the centre too.", "The shares of the highest filled and the lowest empty state are means over any states that are degenerate with them. Those within 0.3 eV can differ, since a flatter band nearby can outweigh that state.", "The rest of the states lies in shells that aren't named, such as most elements' outer s, or in no orbital, as between the atoms. Most metals' empty p shells aren't projected on, so their neighbours' counts and shares take in part of that weight.", "The empty d shells of Sr and Ca are projected on for the shares, and not for the counts.", "The d shells of Sr and Ca are wide enough to take in part of the neighbours' states, so their weight in the filled states can be too high.", "These states are calculated without spin–orbit coupling, which would split Hf 5d.", "The remaining notes are on the crystal's structure and ground state.", "In a wide-gap oxide of Ti, V, Nb, Ta, Mo or W, the gap in r²SCAN is typically 0 to 15% below the measured edge of absorption, by our tests."], "structure": {"cell": {"a": 7.976}, "sites": [["Sr", "4a", 0, 0, 0], ["Ca", "4b", 0.5, 0.5, 0.5], ["Hf", "4c", 0.25, 0.25, 0.25], ["Ti", "4d", 0.75, 0.75, 0.75], ["O", "24g", 0.5066, 0.25, 0.25]], "relaxed_in": "r²SCAN", "starting_structure": "a calculated one from the Alexandria database"}, "values": {"filled_shells": {"Hf 5d": {"electrons_per_atom": 1.8, "centre_eV": -3.29, "lower_mark_eV": -4.2, "upper_mark_eV": -1.7}, "Ti 3d": {"electrons_per_atom": 2.0, "centre_eV": -3.36, "lower_mark_eV": -4.3, "upper_mark_eV": -1.9}, "O 2p": {"electrons_per_atom": 5.1, "centre_eV": -2.18, "lower_mark_eV": -4.0, "upper_mark_eV": -0.6}}, "shares_within_0.3_eV_of_the_valence_band_top_percent": {"O 2p": 98, "Ca 3d": 1, "Sr 4d": 1, "the rest": 1}, "shares_within_0.3_eV_of_the_conduction_band_bottom_percent": {"Ti 3d": 72, "Hf 5d": 19, "O 2p": 4, "Ca 3d": 3, "Sr 4d": 2, "the rest": 1}, "shares_of_the_highest_filled_state_percent": {"O 2p": 99, "the rest": 1}, "shares_of_the_lowest_empty_state_percent": {"Ti 3d": 68, "Hf 5d": 23, "Ca 3d": 4, "Sr 4d": 3, "O 2p": 1}}, "ground_state": {"method": "r²SCAN", "program": "our DFT code", "energy_above_hull_meV_per_atom": 79, "magnetic_order": "none"}, "run_times": {"this_property": ["Our DFT code, r²SCAN single point with density of states, 2 runs (10 atoms, 6×6×6 k-mesh, 12×12×12 k-mesh for the density of states): 10 to 16 s each on 16 vCPUs (AMD EPYC).", "Of these, the runs added for the analysis of the shells (methods run: r²SCAN) used 2.7 vCPU-minutes.", "Of these, the runs added for the analysis of the band edges (methods run: r²SCAN) used 4.3 vCPU-minutes.", "A calculation may also rest on runs that weren't added for it."]}}